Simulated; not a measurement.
{"formula": "AgCd2GaS4", "space_group": "Pmn2_1", "property": "point defect", "of": {"defect": "In on Cd's site"}, "method": {"name": "HSE06 supercell at one k-point, with the atoms held where r²SCAN left them after a search in PBEsol, and corrected for its size", "program": "VASP 6.6.1, with our DFT code for the band gap and the permittivities, and pydefect 0.10.1 for the correction", "known_error": "Twenty donors' levels were 0.13 eV from measured ones on average, but the eight deeper than 0.1 eV were 0.3 off and the worst 1.2."}, "notes": ["Charges from +1 to −1 were calculated, in a supercell of 48 atoms whose images lie 9.6 Å apart. There, at one mean-value k-point, away from Γ, VASP relaxed nine defect structures with PBEsol, and then, with r²SCAN, the best at each charge that the defect held. A relaxation stops, often at its first step in the second functional, once it is predicted to gain under 4 meV more in the first or 8 meV in the second, and that gain is counted. One that runs out of steps may have up to 50 meV left. The size correction (after Kumagai and Oba) uses a static permittivity of 8.8 to 9.2 by axis.", "A DX centre isn't ruled out, since the search has missed that deep state of charge −1 in other such donors. Only the nearest neighbours are listed, so longer bonds may be left out.", "A shallow level's depth isn't the hybrid's own, since the model takes its mass and permittivity from the study in r²SCAN.", "The remaining notes are on the crystal's structure and ground state.", "r²SCAN puts Cu's and Ag's filled d levels too high, so such a compound's gap is typically 0.6 to 1.1 eV too narrow, and can close."], "structure": {"cell": {"a": 8.178, "b": 6.926, "c": 6.631}, "sites": [["Ag", "2a", 0, 0.1596, 0], ["Cd", "4b", 0.2472, 0.3239, 0.496], ["Ga", "2a", 0, 0.8228, 0.4998], ["S", "2a", 0, 0.1338, 0.6146], ["S", "2a", 0, 0.8201, 0.1557], ["S", "4b", 0.2324, 0.6749, 0.6125]], "relaxed_in": "r²SCAN", "starting_structure": "a measured one from the Crystallography Open Database"}, "values": {"host_band_gap_eV": 2.22, "stable_charges": [1, 0], "further_charges_may_be_stable": true, "transition_levels": [{"charges": "+1/0", "above_valence_band_eV": 2.19, "below_conduction_band_eV": 0.03, "kind": "shallow donor"}]}, "ground_state": {"method": "r²SCAN", "program": "our DFT code", "energy_above_hull_meV_per_atom": 0, "magnetic_order": "none"}, "notes_on_the_results": {"notes": ["VASP then ran HSE06 on four of the defect's structures and on the perfect cell, with the atoms held. Those are the states that were stable in r²SCAN or might become so, and the hybrid hasn't tested any other charge. The valence-band top is the perfect cell's highest level, moved by r²SCAN's step from its k-point to the true top, and the gap of 2.2 eV is HSE06's by our DFT code.", "As the Fermi level rises through the gap, the defect's charge goes from +1 to 0. (+1/0) is shallow: no deeper state of its electron was found, and a hydrogen-like model with a calculated band mass of 0.18 free-electron masses binds it by roughly 0.03 eV. No negative state was found to be stable in the gap (though the crossing (+1/−1) lies only 0.24 eV inside the conduction band).", "Counting from the valence-band top, the study from r²SCAN's energies, in the same gap, has (+1/0) shallow, about 0.03 eV from the conduction-band bottom by a hydrogen-like model.", "At a charge of +1, it has 4 S at 2.46 to 2.48 Å, where Cd had 4 S at 2.53 to 2.55 Å."]}, "run_times": {"this_property": ["Our DFT code, r²SCAN single point (16 atoms, 36 k-points): 11 s on 4 vCPUs (AMD EPYC).", "Our DFT code, HSE06 single point (16 atoms, 36 k-points): 1.9 min on 16 vCPUs (AMD EPYC).", "Our DFT code, r²SCAN single point with band energies (16 atoms, 54 k-points, bands at 4 k-points): 26 s on 4 vCPUs (AMD EPYC).", "Our DFT code, r²SCAN DFPT Γ-point phonons, permittivity and Born charges with their ground state (16 atoms, 48 k-points, 180-point k-mesh for the density and further k-points of its own for the field's response): 3.2 min on 16 vCPUs (AMD EPYC).", "pydefect, finite-size charge corrections, 16 runs: 2 to 3 s each on 4 vCPUs (AMD EPYC), summing to 41 s.", "Its runs, timed or not, include those on the perfect crystal, and the semilocal search for the defect's structures."]}}